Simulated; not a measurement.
{"material": "amorphous Hf₀.₇Ge₀.₃O₂ on 4H-SiC", "family": "amorphous insulators on GaN and silicon carbide", "design": {"channel": "4H-SiC", "host": "Hf", "guest": "Ge", "share": 0.3, "nitrogen": 0}, "what": "one cell of amorphous Hf₀.₇Ge₀.₃O₂", "formula": "Hf24Ge10O68", "method": "Quenched from the melt with the learned potential PET-MAD, which also gave the vibrations, and relaxed with its cell in r²SCAN (our DFT code). The gap with vibrations is from one snapshot, so its difference from the gap at rest is noisy. A gap is at Γ. It passes over one filled level for every 20 anions, and up to as many empty ones that are spread over fewer than ten atoms. The optical permittivity is from r²SCAN in VASP.", "check_against_measurements": {"summary": "Barriers for holes were compared with 18 photoemission values from three groups, mostly of simple oxides on GaN. A change of insulator within one group's values was 0.63 eV off, against 1.03 eV for predicting no change, but among the metal oxides alone it was hardly better than predicting no change. Barriers for electrons failed the same check (1.6 eV off, no better than no change), and oxynitrides, the interface's own dipole and the other properties are unchecked.", "properties": {"barrier for holes": {"bar": "missed, with an error in a change of 0.63 eV, where 0.5 was allowed and predicting no change gives 1.03", "least_change_taken_as_resolved": "0.65 eV"}}, "failed": {"barrier for electrons": "an error in a change of 1.63 eV, against a bar of 0.50 and 1.60 for predicting no change"}}, "known_limit": "Against 12 measured cases on GaN and SiC, ten of this method's conduction edges were within about 0.8 eV, as often high as low. MgO's was about 3 eV too low, and that of an oxide of Al and Ti 1.5 eV too high. So a change in the barrier for electrons between insulators was no better than predicting none.", "caveats": ["By our own rule, a cell is partly crystallised if its cations' strongest Bragg peak is over half a perfect crystal's. Glassy ones have 0.15 to 0.4 of it, and some lie between.", "The hybrid's gaps of these glasses can miss those of real films by about 2 eV either way. Silica's is 9.9 eV against a measured 8.9 (Afanas'ev and Stesmans, 2000), and MgO's barriers on GaN are 2.3 eV for holes and 0.1 for electrons, against a measured 1.2 and 2.8 (Supardan and colleagues, 2019)."], "quench_ps": 13.8, "partly_crystallised": false, "density_g_cm3": 7.092, "optical_permittivity_zz": 3.638, "gap_ev": {"r2scan": 3.937, "hse06": 5.035, "dielectric_dependent_pbe0": 6.032, "dielectric_dependent_pbe0_with_vibrations": 5.737}, "cations": {"Ge": {"anions_around": 4.1, "median_bond_angstrom": 1.754}, "Hf": {"anions_around": 6.125, "median_bond_angstrom": 2.1}}, "largest_force_left_ev_angstrom": 0.023, "structure_from_learned_potential": {"lattice_angstrom": [[11.24, 0.0, 0.0], [0.0, 11.24, 0.0], [0.0, 0.0, 11.24]], "sites_fractional": [["O", 0.0076, 0.3316, 0.5265], ["Ge", 0.4402, 0.3405, 0.864], ["Hf", 0.8474, 0.2646, 0.5625], ["O", 0.9403, 0.7945, 0.3417], ["Ge", 0.1761, 0.9281, 0.705], ["O", 0.6046, 0.2179, 0.2735], ["O", 0.5596, 0.4761, 0.2914], ["Ge", 0.9733, 0.2952, 0.8199], ["O", 0.0529, 0.9802, 0.4872], ["O", 0.6144, 0.6676, 0.5625], ["Hf", 0.4171, 0.1427, 0.319], ["O", 0.1124, 0.3214, 0.7538], ["O", 0.8156, 0.8354, 0.7941], ["O", 0.9419, 0.5398, 0.4335], ["O", 0.1657, 0.8107, 0.3545], ["Hf", 0.9915, 0.0821, 0.0615], ["O", 0.5309, 0.0262, 0.8866], ["O", 0.9935, 0.7057, 0.1035], ["Hf", 0.1646, 0.3974, 0.2276], ["O", 0.8468, 0.5636, 0.6916], ["O", 0.5497, 0.2558, 0.7913], ["Hf", 0.0602, 0.8383, 0.2037], ["O", 0.3073, 0.2756, 0.2167], ["O", 0.7818, 0.3639, 0.2931], ["O", 0.0269, 0.8766, 0.7011], ["O", 0.7355, 0.2912, 0.9332], ["O", 0.4319, 0.289, 0.4255], ["O", 0.7313, 0.9118, 0.4274], ["O", 0.7455, 0.4267, 0.5175], ["O", 0.524, 0.6023, 0.0466], ["Hf", 0.0298, 0.8081, 0.4975], ["Hf", 0.6132, 0.361, 0.4106], ["Hf", 0.5679, 0.8371, 0.4692], ["O", 0.9829, 0.4747, 0.1868], ["O", 0.3134, 0.233, 0.8671], ["O", 0.8692, 0.1906, 0.1219], ["O", 0.7325, 0.4663, 0.073], ["Hf", 0.0981, 0.487, 0.5184], ["O", 0.8492, 0.3359, 0.7359], ["Hf", 0.7738, 0.8242, 0.2674], ["O", 0.8664, 0.6306, 0.9139], ["O", 0.2307, 0.8619, 0.5768], ["O", 0.7723, 0.6074, 0.3217], ["O", 0.5742, 0.902, 0.6341], ["O", 0.8693, 0.1411, 0.3975], ["Hf", 0.9046, 0.0108, 0.7754], ["Ge", 0.876, 0.4895, 0.2989], ["O", 0.3305, 0.2265, 0.6285], ["O", 0.6269, 0.148, 0.0422], ["Hf", 0.5649, 0.9774, 0.0735], ["Ge", 0.378, 0.3581, 0.5567], ["O", 0.3105, 0.6687, 0.9401], ["Hf", 0.8485, 0.8018, 0.994], ["Hf", 0.9433, 0.6996, 0.7405], ["O", 0.0811, 0.2671, 0.3008], ["Hf", 0.3184, 0.1994, 0.059], ["O", 0.5238, 0.7316, 0.8194], ["O", 0.1733, 0.5038, 0.3607], ["Hf", 0.7777, 0.4632, 0.8888], ["Hf", 0.7843, 0.6018, 0.5283], ["O", 0.4447, 0.328, 0.0166], ["O", 0.0731, 0.6496, 0.6059], ["O", 0.0632, 0.0228, 0.2257], ["O", 0.6786, 0.2078, 0.5027], ["Hf", 0.6969, 0.0819, 0.3733], ["Ge", 0.2752, 0.8983, 0.4269], ["O", 0.9107, 0.1207, 0.6423], ["O", 0.8727, 0.7566, 0.5709], ["Ge", 0.2247, 0.2157, 0.7399], ["O", 0.5222, 0.0246, 0.4021], ["Hf", 0.0395, 0.1156, 0.3739], ["Ge", 0.4569, 0.7124, 0.9664], ["O", 0.7318, 0.0624, 0.8006], ["Ge", 0.639, 0.1641, 0.8829], ["Hf", 0.6256, 0.8985, 0.7984], ["Hf", 0.0291, 0.5535, 0.0208], ["O", 0.2627, 0.4539, 0.5758], ["O", 0.6384, 0.507, 0.7971], ["O", 0.2535, 0.8789, 0.8276], ["O", 0.9593, 0.1552, 0.8829], ["Hf", 0.7239, 0.2858, 0.1245], ["O", 0.1773, 0.8523, 0.067], ["O", 0.7515, 0.7194, 0.1212], ["Hf", 0.6263, 0.6005, 0.1892], ["O", 0.1757, 0.4749, 0.0652], ["O", 0.4547, 0.843, 0.047], ["O", 0.6059, 0.75, 0.3025], ["O", 0.894, 0.9082, 0.1434], ["Ge", 0.2006, 0.7771, 0.9348], ["O", 0.9593, 0.4132, 0.924], ["O", 0.1479, 0.1634, 0.0418], ["O", 0.69, 0.8854, 0.9774], ["O", 0.1539, 0.0797, 0.7238], ["O", 0.402, 0.4653, 0.7836], ["O", 0.0809, 0.6873, 0.8804], ["O", 0.6798, 0.9783, 0.2137], ["Hf", 0.5227, 0.5744, 0.7004], ["O", 0.4146, 0.0758, 0.1466], ["O", 0.5114, 0.44, 0.5685], ["O", 0.4013, 0.8153, 0.4231], ["O", 0.2736, 0.0487, 0.3836], ["O", 0.9644, 0.9448, 0.9387]]}, "structure_after_r2scan": {"lattice_angstrom": [[11.813, 0.112, -0.048], [0.112, 10.945, -0.13], [-0.048, -0.13, 11.045]], "sites_fractional": [["O", 0.0169, 0.2813, 0.4993], ["Ge", 0.4366, 0.3491, 0.8642], ["Hf", 0.8409, 0.2551, 0.5511], ["O", 0.9511, 0.7679, 0.3476], ["Ge", 0.1689, 0.9343, 0.7131], ["O", 0.6198, 0.2186, 0.2732], ["O", 0.5771, 0.4687, 0.2782], ["Ge", 0.9883, 0.3021, 0.8054], ["O", 0.0433, 0.975, 0.4707], ["O", 0.6234, 0.6676, 0.5653], ["Hf", 0.4066, 0.1283, 0.3259], ["O", 0.1159, 0.3354, 0.726], ["O", 0.8245, 0.8405, 0.8034], ["O", 0.9348, 0.5082, 0.4543], ["O", 0.1672, 0.7943, 0.3602], ["Hf", 0.0075, 0.1187, 0.0723], ["O", 0.5397, 0.0292, 0.8813], ["O", 0.9891, 0.7188, 0.0995], ["Hf", 0.1454, 0.3813, 0.2168], ["O", 0.8455, 0.5651, 0.7064], ["O", 0.5427, 0.2612, 0.7929], ["Hf", 0.0565, 0.8412, 0.2139], ["O", 0.2916, 0.2705, 0.2274], ["O", 0.7887, 0.362, 0.2951], ["O", 0.0266, 0.8843, 0.7093], ["O", 0.7353, 0.2972, 0.9175], ["O", 0.4404, 0.2861, 0.4184], ["O", 0.7284, 0.9043, 0.4346], ["O", 0.737, 0.4243, 0.5252], ["O", 0.5223, 0.6108, 0.0432], ["Hf", 0.032, 0.7993, 0.503], ["Hf", 0.6127, 0.3594, 0.4101], ["Hf", 0.5656, 0.8346, 0.4653], ["O", 0.9748, 0.4851, 0.188], ["O", 0.3104, 0.2487, 0.8606], ["O", 0.8619, 0.2002, 0.1021], ["O", 0.7341, 0.4733, 0.0667], ["Hf", 0.0926, 0.4605, 0.5318], ["O", 0.8696, 0.3401, 0.7191], ["Hf", 0.7833, 0.8078, 0.2839], ["O", 0.8737, 0.6367, 0.9205], ["O", 0.2147, 0.853, 0.584], ["O", 0.7794, 0.6109, 0.3368], ["O", 0.5821, 0.9043, 0.6328], ["O", 0.8591, 0.1321, 0.3886], ["Hf", 0.9016, 0.0147, 0.7868], ["Ge", 0.8778, 0.4874, 0.3062], ["O", 0.3394, 0.2315, 0.6197], ["O", 0.6247, 0.1603, 0.0408], ["Hf", 0.5694, 0.984, 0.0733], ["Ge", 0.3806, 0.3658, 0.5462], ["O", 0.3179, 0.6763, 0.9256], ["Hf", 0.8468, 0.8133, 0.0096], ["Hf", 0.9478, 0.6996, 0.7499], ["O", 0.043, 0.2466, 0.2408], ["Hf", 0.322, 0.2095, 0.0608], ["O", 0.524, 0.7402, 0.8179], ["O", 0.1465, 0.4723, 0.3675], ["Hf", 0.7851, 0.4679, 0.8753], ["Hf", 0.7845, 0.5997, 0.5391], ["O", 0.4355, 0.339, 0.0203], ["O", 0.068, 0.6319, 0.6144], ["O", 0.0631, 0.0235, 0.2204], ["O", 0.6802, 0.2028, 0.5064], ["Hf", 0.6926, 0.0746, 0.3683], ["Ge", 0.2735, 0.878, 0.4355], ["O", 0.8935, 0.1108, 0.6401], ["O", 0.8815, 0.7521, 0.5779], ["Ge", 0.2327, 0.2278, 0.7263], ["O", 0.523, 0.0175, 0.3973], ["Hf", 0.0228, 0.1282, 0.3809], ["Ge", 0.4544, 0.7232, 0.963], ["O", 0.7348, 0.065, 0.8071], ["Ge", 0.6384, 0.172, 0.8795], ["Hf", 0.6356, 0.9, 0.7974], ["Hf", 0.0238, 0.5597, 0.0232], ["O", 0.2608, 0.4526, 0.5661], ["O", 0.6451, 0.513, 0.7918], ["O", 0.2318, 0.8986, 0.8486], ["O", 0.9854, 0.1613, 0.8716], ["Hf", 0.7243, 0.2943, 0.1234], ["O", 0.1815, 0.8329, 0.0866], ["O", 0.7568, 0.7134, 0.1265], ["Hf", 0.6301, 0.6012, 0.178], ["O", 0.1661, 0.4796, 0.0696], ["O", 0.4527, 0.8572, 0.0466], ["O", 0.6071, 0.7447, 0.3025], ["O", 0.8841, 0.9021, 0.1744], ["Ge", 0.2009, 0.7738, 0.9429], ["O", 0.9636, 0.4168, 0.9162], ["O", 0.158, 0.1922, 0.0354], ["O", 0.6849, 0.878, 0.981], ["O", 0.1649, 0.0912, 0.6995], ["O", 0.4112, 0.4773, 0.7805], ["O", 0.0871, 0.684, 0.8831], ["O", 0.6766, 0.9692, 0.2133], ["Hf", 0.5289, 0.5825, 0.7002], ["O", 0.4198, 0.0841, 0.1472], ["O", 0.5053, 0.4507, 0.558], ["O", 0.4008, 0.8029, 0.4474], ["O", 0.2808, 0.0307, 0.3899], ["O", 0.9541, 0.9639, 0.9652]]}, "run_times": ["r²SCAN and HSE06 on the channel's crystal in our DFT code (8 atoms): 8 s on 16 vCPUs (Intel Xeon).", "melt, quench and vibrations of the glass with PET-MAD, 6 runs (102 atoms): 838 to 933 s each on 4 vCPUs (Intel Xeon).", "r²SCAN relaxation of the glass in our DFT code, 6 runs (102 atoms): 213 to 309 s each on 16 vCPUs (AMD EPYC).", "levels of the glass in our DFT code, once with HSE06 and twice with dielectric-dependent PBE0, 6 runs (102 atoms): 456 to 827 s each on 16 vCPUs (AMD EPYC, Intel Xeon).", "melt and quench of the insulator on the channel with PET-MAD, 10 runs (279 atoms): 1,202 to 2,588 s each on 16 vCPUs (AMD EPYC, Intel Xeon).", "r²SCAN relaxation of the stack in our DFT code, 10 runs (375 atoms): 225 to 1,147 s each on 16 vCPUs (Intel Xeon)."]}